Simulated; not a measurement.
{"property": "adsorption energy", "adsorbate": "Ti(NMe2)4", "adsorbate_name": "tetrakis(dimethylamido)titanium", "adsorbate_formula": "C8H24N4Ti", "surface": "bare NiSi(010), in the setting Pnma, whose b is the shortest axis", "series": ["Adsorption of compounds of Ti on bare NiSi(010), in the setting Pnma, whose b is the shortest axis, changing the ligands", "Adsorption of the compounds M(NMe2)4 on bare NiSi(010), in the setting Pnma, whose b is the shortest axis, changing the central atom M", "Adsorption of Ti(NMe2)4 on bare silicides and aluminides, changing the compound"], "definition": "The energy of the slab with one adsorbate, less those of the relaxed clean slab and the free adsorbate, so that a negative one means binding. It has no zero-point, thermal or spin–orbit term.", "method": "Plane-wave PAW DFT, with a dipole correction and Gaussian smearing of 0.2 eV, extrapolated to none. r²SCAN+rVV10 relaxed the slabs at a cutoff of 570 eV with a shifted 2×2 mesh. rev-vdW-DF2 and vdW-DF2 each relaxed the lowest structure and its references again, with no search of its own (so a looser form may be lower in it) and with the slab scaled to its own lattice, at 510 eV (570 for vdW-DF2). The free adsorbate is in a box, at Γ with 0.01 eV of smearing, relaxed from a conformer that the learned potential OrbMol chose. The DFT code's cutoffs are the middle of a smooth edge, and its single points have its search for lower electronic states. The slab's runs have no spin, and that with the adsorbate was tested for a magnetic state.", "slab": "The slab was cut from the bulk crystal, with 5 atomic layers. The lowest 2 are held at the bulk's places. Its pattern was then repeated in a wider cell. Its cell has 80 Ni and 80 Si, and one adsorbate on one side, which is 0.44 per nm².", "search": "The learned potential PET-MAD with D3 and another learned potential proposed poses from 240 starts and 48 further moves. DFT took a few steps in 11 trials, and went on to relax 5. The search was for the whole molecule, and didn't look for its reactions, whose products may lie much lower. Whichever whole structure was lowest was relaxed further, with a tolerance of 0.005 eV/Å. DFT also started from the structure that was found for Zr(NMe2)4 on the same slab, with Ti in place of Zr. Starts were put in contact, so a barrier may lie between the gas and a structure here.", "known_errors": "This sort of face wasn't checked against measurements. On others r²SCAN+rVV10 mostly bound small adsorbates too strongly, with mean errors of 23% for atoms, radicals and CO on bare metals, 31% for other molecules there and 41% on bare conducting compounds. Against the RPA on its own structures, on Cu, Ru, Mo and TiN, r²SCAN+rVV10 bound molecules more strongly by 0.42 eV on average (44%, in 38 cases), and atoms and radicals by 0.45 eV (12%, in 17). rev-vdW-DF2 did so by 21% and 13%. In 70 random cases, two searches that were at least as thorough as this one differed by over 0.05 eV in five (by up to 1.2 eV, or about 50%), and in a sixth only one of them found a minimum with the molecule whole. So a lower structure is missed in a few per cent or more. In 25 cases, 1.3 to 2 times the area moved the energy by 0.02 eV on average (1%), and 0.19 at most. On ten metallic faces two more held layers moved CO's and O's energies by 0.06 eV on average (2%), and by 0.13 at most.", "notes": ["This five-layer slab takes a (1×2) distortion of up to 0.5 Å, which is calculated and not a measured one, and an adsorbate can change it.", "The energies here count from a higher, metastable form."], "doubts": ["Some of these results are doubtful; see the notes after them."], "adsorption_energy_eV": {"r²SCAN+rVV10": -3.08, "rev-vdW-DF2": -2.56, "vdW-DF2": -1.38}, "agreement": "The 3 functionals agree on the sign. They span 1.70 eV, or 55% of r²SCAN+rVV10's value.", "in_r²SCAN+rVV10": {"geometry": {"about": "A bond here is a distance within 0.4 Å of the sum of two covalent radii, or 0.3 Å with H.", "binding": "2 of its N are each bonded to 1 Si of the surface; its Ti is bonded to 1 Si of the surface.", "bonds_to_the_surface": {"adsorbate N (which had bonds to 2 C and 1 Ti) to surface Si": {"ang": [1.86, 1.88], "bond_index_ICOBI": [0.7, 0.66]}, "adsorbate Ti (which had bonds to 4 N) to surface Si": {"ang": [2.79], "bond_index_ICOBI": [0.47]}}, "height_of_its_lowest_N_over_the_outermost_Ni_and_Si_ang": 1.95, "its_most_changed_bonds_free_and_adsorbed_ang": {"Ti–N": [[1.913, 2.342], [1.913, 2.313], [1.913, 1.929], [1.913, 1.899]], "C–N": [[1.442, 1.491], [1.442, 1.484], [1.447, 1.481], [1.447, 1.475]], "C–H": [[1.101, 1.088], [1.101, 1.093], [1.101, 1.093], [1.1, 1.093]]}, "largest_move_in_the_slab_but_for_H_ang": {"Si": 0.25}, "shortest_distance_to_its_periodic_images_ang": 8.53}, "parts_of_the_energy_eV": {"straining_the_slab": 0.33, "straining_the_adsorbate": 3.56, "joining_the_two_in_those_shapes": -6.97}, "rVV10's_term_within_the_whole_eV": -1.1, "bader_charges_e": {"net_on_the_adsorbate's_atoms": -0.47, "at_its_closest_bonds_before_and_after": {"adsorbate N (which had bonds to 2 C and 1 Ti)": [-1.22, -1.46], "adsorbate Ti (which had bonds to 4 N)": [2.07, 1.94], "surface Si": [0.27, 0.87]}}, "dipole_of_the_free_adsorbate_debye": 0.01, "work_function_clean_and_covered_eV": [4.8, 3.65], "other_relaxed_structures": [{"binding": "1 of its N is bonded to 1 Ni of the surface; 2 of its N are each bonded to 1 Si of the surface.", "closest_bonds": ["adsorbate N (which had bonds to 2 C and 1 Ti) to surface Ni, 2.02 Å", "adsorbate N (which had bonds to 2 C and 1 Ti) to surface Si, 1.90 Å"], "energy_from_the_same_zero_eV": -2.87}, {"binding": "1 of its N is bonded to 1 Si of the surface; 1 of its N is bonded to 1 Ni of the surface; its Ti is bonded to 1 Ni of the surface.", "closest_bonds": ["adsorbate N (which had bonds to 2 C and 1 Ti) to surface Si, 1.88 Å", "adsorbate N (which had bonds to 2 C and 1 Ti) to surface Ni, 2.05 Å"], "energy_from_the_same_zero_eV": -2.74}, {"binding": "It is split into C6H18N3Ti (bonded to the surface's Ni and Si) and C2H6N (bonded to the surface's Si). Within the adsorbate 1 Ti–N bond opened.", "energy_from_the_same_zero_eV": -2.42}], "structure": {"about": "In Å, from the slab's nearest atom, with z along the outward normal.", "cell_ang": [[15.057, 0.0, 0.0], [-1.294, 15.001, 0.0], [0.0, 0.0, 31.0]], "adsorbate": ["Ti 1.01 2.16 2.19", "C 2.49 1.35 4.59", "N 2.15 0.99 3.22", "C 2.86 -0.21 2.88", "H 2.10 0.61 5.30", "H 3.58 1.37 4.71", "H 2.10 2.33 4.87", "H 3.95 -0.04 2.85", "H 2.57 -0.58 1.89", "H 2.67 -1.01 3.61", "C -0.71 4.37 3.35", "N -0.02 3.10 3.48", "C -0.42 2.47 4.73", "H -0.53 4.99 4.24", "H -0.39 4.93 2.47", "H -1.79 4.21 3.26", "H -0.06 1.44 4.80", "H -1.51 2.46 4.81", "H -0.03 3.02 5.59", "C 3.93 3.30 2.56", "N 2.74 3.63 1.73", "C 2.33 4.99 2.14", "H 3.68 3.41 3.62", "H 4.75 4.00 2.34", "H 4.27 2.29 2.36", "H 2.00 4.98 3.18", "H 3.18 5.69 2.05", "H 1.52 5.36 1.51", "C -0.24 -0.84 2.60", "N -0.44 0.37 1.77", "C -1.78 0.88 2.11", "H 0.67 -1.36 2.33", "H -0.20 -0.56 3.66", "H -1.08 -1.53 2.45", "H -1.82 1.11 3.18", "H -2.01 1.79 1.54", "H -2.55 0.13 1.90"], "nearest_atoms_of_the_slab": ["Si 0.00 0.00 0.00", "Si 3.34 3.60 -0.05", "Ni 2.23 0.17 -0.23", "Ni -3.60 2.08 -0.26", "Ni -0.18 5.74 -0.20", "Si -3.77 -0.12 -0.34", "Ni 5.61 3.88 -0.23", "Si -0.17 3.46 0.02", "Ni 1.03 -2.21 -0.31", "Si 3.17 7.37 -0.22", "Ni 4.46 1.50 -0.36", "Si 4.38 -0.82 -0.31", "Ni -2.45 4.41 -0.26", "Si -1.88 2.62 -1.61", "Si 1.46 6.29 -1.63", "Ni 1.56 4.02 -1.57", "Ni -1.22 -3.57 -0.22", "Ni 0.97 8.14 -0.30", "Ni -1.84 0.31 -1.54", "Ni 3.72 5.49 -1.49", "Si 3.38 -3.40 -0.22", "Ni 0.30 1.74 -1.56", "Si 2.57 1.89 -1.63", "Si 2.29 -1.25 -1.90"]}}, "as_the_other_functionals_relaxed_it": {"rev-vdW-DF2": {"lattice_longer_by_percent": 0.9, "bond_from_its_N_to_Si_ang": 1.87}, "vdW-DF2": {"lattice_longer_by_percent": 4.0, "bond_from_its_N_to_Si_ang": 1.92, "clean_slab's_largest_move_from_r²SCAN+rVV10's_scaled_one_ang": 0.5}}, "orbital_levels_from_the_vacuum_eV": {"about": "An empty level within 1.2 eV of the vacuum is left out.", "r²SCAN+rVV10": {"free_adsorbate": {"highest_filled": -4.76, "lowest_empty": -1.29}}}, "notes_on_the_results": {"doubts": ["It counts as whole, but has 2 Ti–N bonds stretched by over 18%, and so has gone part of the way to a reaction."]}, "runs_below": "They are those on the slab with its adsorbate, and any that ran out of memory. The references' had like inputs, and are left out with their warnings. The first steps were stopped after six on purpose, which the DFT code can call a failure.", "run_times": ["run in the DFT code that needed more memory: 79 s on 8 vCPUs (AMD EPYC).", "relaxations with a learned potential, and not DFT (197 atoms): 62 s on one shared H100.", "search for poses with the learned potential PET-MAD-S 1.6.0 and D3 (197 atoms): 3,625 s on 16 vCPUs (AMD EPYC).", "r²SCAN+rVV10 first steps from several poses in the DFT code, 3 runs (197 atoms): 1,036 to 3,502 s each on 16 vCPUs (AMD EPYC, Intel Xeon).", "r²SCAN+rVV10 relaxation, 6 runs (197 atoms): 2,359 to 2,935 s each on 16 vCPUs (AMD EPYC 9755, Intel Xeon).", "r²SCAN+rVV10 single point (197 atoms): 2,618 s on 32 vCPUs (AMD EPYC 9755).", "r²SCAN+rVV10 single point, 3 runs (197 atoms): 376 to 1,347 s each on 16 vCPUs (AMD EPYC, AMD EPYC 9755, Intel Xeon).", "rev-vdW-DF2 relaxation (197 atoms): 1,207 s on 16 vCPUs (AMD EPYC 9755).", "rev-vdW-DF2 single point (197 atoms): 232 s on 16 vCPUs (AMD EPYC 9755).", "vdW-DF2 relaxation (197 atoms): 4,135 s on 16 vCPUs (AMD EPYC 9755).", "vdW-DF2 single point (197 atoms): 432 s on 16 vCPUs (AMD EPYC 9755)."]}